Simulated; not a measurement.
{"formula": "FeV2Se4", "space_group": "Cm", "property": "relaxed structure and formation energy", "method": {"name": "r²SCAN", "program": "dft", "known_error": "On compounds other than oxides and halides in our tests, it missed measured formation enthalpies by 0.06 eV per atom and volumes by 1.6% on average. Its competing phases and elements may have used any of our builds. Put on one zero, their energies agreed within 0.13 meV per atom in nine of ten, but about one magnetic run in fifty ended in another state."}, "notes": ["The hull is built from a list of measured and predicted phases of these elements, in the same method. Most of those were relaxed by a learned potential and then loosely by DFT, which in a few left the potential's cell as it was.", "In our tests the cohesive energies of 22 transition metals missed by 0.4 eV per atom on average, and a compound carries its elements' errors in proportion.", "A label such as V1 counts that element's sites, in the structure's order.", "The formation energy is relative to ferromagnetic bcc Fe, bcc V and trigonal Se.", "r²SCAN's large moments can open a gap in a chalcogenide or pnictide of Fe, Co or Ni that is really a metal, as FeSe is, though a real gap may also be over twice as wide.", "r²SCAN can choose the wrong magnetic order, or give one to a crystal that really has none."], "structure": {"cell": {"a": 13.192, "b": 3.611, "c": 6.336, "beta": 116.96}, "sites": [["Fe", "2a", 0, 0, 0], ["V", "2a", 0.2584, 0, 0.3253], ["V", "2a", 0.516, 0, 0.6212], ["Se", "2a", 0.1473, 0, 0.8687], ["Se", "2a", 0.3701, 0, 0.7665], ["Se", "2a", 0.6212, 0, 0.3417], ["Se", "2a", 0.8952, 0, 0.3003]], "relaxed_in": "r²SCAN", "before_relaxation": {"source": "a calculated one from the Materials Project", "space_group": "Cm", "cell": {"a": 13.337, "b": 3.424, "c": 6.277, "beta": 117.36}, "sites": [["Fe", "2a", 0, 0, 0], ["V", "2a", 0.2513, 0, 0.3231], ["V", "2a", 0.5019, 0, 0.6349], ["Se", "2a", 0.1417, 0, 0.8665], ["Se", "2a", 0.3625, 0, 0.7765], ["Se", "2a", 0.6136, 0, 0.3424], ["Se", "2a", 0.8912, 0, 0.2992]]}}, "values": {"formation_energy_eV_per_atom": -0.816, "energy_above_hull_meV_per_atom": 25, "cohesive_energy_eV_per_atom": 4.26, "band_gap_eV": 0.19, "gap_is_direct": false, "least_direct_gap_eV": 0.26, "density_g_per_cm3": 5.85, "volume_Å3_per_atom": 19.21, "magnetic_order": "ferrimagnetic", "kind_of_order_is_decided_in_this_method": true, "net_moment_μB_per_formula_unit": 0.0, "dimensions_of_bonding": 3, "is_polar": true, "nearest_neighbours_Å": {"Fe–Se": 2.44, "V–Se": 2.48}, "neighbours": {"Fe": "6 Se at 2.44 to 2.81 Å and 3 V (1 at 3.08 and 2 at 3.09 Å) [FeSe₆ octahedron, uneven bonds, angles 76 to 104°]", "V1": "6 Se at 2.50 to 2.61 Å, 1 V at 3.05 Å and 1 Fe at 3.08 Å [VSe₆ octahedron]", "V2": "6 Se at 2.48 to 2.70 Å, 1 V at 3.05 Å and 2 Fe at 3.09 Å [VSe₆ octahedron, angles 79 to 102°]", "Se1": "1 Fe at 2.44 Å and 3 V (2 at 2.50 and 1 at 2.58 Å)", "Se2": "2 Fe at 2.47 Å and 2 V at 2.48 and 2.50 Å", "Se3": "3 V (2 at 2.59 and 1 at 2.70 Å) and 2 Fe at 2.71 Å", "Se4": "4 V (2 at 2.61 and 2 at 2.64 Å) and 1 Fe at 2.81 Å"}, "shortest_distances_of_other_pairs_Å": {"Fe–Fe": 3.61}, "lowest_mixture_of_other_formulas": [{"formula": "V3Se4", "space_group": "C2/m", "share_of_atoms": 0.562, "formation_energy_eV_per_atom": -1.047, "structure_is_from": "the Materials Project"}, {"formula": "Fe4Se5", "space_group": "P4/n", "share_of_atoms": 0.321, "formation_energy_eV_per_atom": -0.429, "structure_is_from": "our own calculations"}, {"formula": "V5Se8", "space_group": "C2/m", "share_of_atoms": 0.116, "formation_energy_eV_per_atom": -0.98, "structure_is_from": "the Materials Project"}], "energy_above_that_mixture_meV_per_atom": 25}, "notes_on_the_results": {"notes": ["DFT reaches this structure both by itself and after a learned potential has taken the relaxation's first steps. No distortion of lower symmetry was looked for, except any that an order of spins or orbitals brings, so the crystal may be unstable against one.", "Through its 6 Se, Fe shares a face with 1 V, edges with 2 Fe and 4 V, and corners with 6 V. Through its 6 Se, V1 shares faces with 1 Fe and 1 V, edges with 2 V, and corners with 6 Fe and 6 V (V–Se–V 126 to 128°). Through its 6 Se, V2 shares a face with 1 V, edges with 4 Fe and 2 V, and corners with 6 V (V–Se–V 126 to 128°).", "Another structure of this formula, one from the Materials Project in space group C2/m, lies 12 meV per atom above the crystal.", "The band gap is indirect, from a point near k = (0.17, 0, 0.17) to a point near k = (0.6, 0, 0.11). At their nearest, the two edges' k-points lie 0.21 Å⁻¹ apart. Both edges of the gap belong to the spin of the negative moments. The least direct gap within one spin lies at a point near k = (0.28, 0, 0.16). Here k is in the reciprocal axes of the conventional cell."]}, "run_times": {"relaxation_and_ground_state": ["The learned potential PET-OMat, first guess at the structure, which DFT may not use (7 atoms): 10 s on 4 vCPUs (AMD EPYC).", "r²SCAN single point, 5 runs (7 atoms): from 19 s to 28 s (both of those: 384 k-points, light settings) on 4 vCPUs (AMD EPYC), summing to 1.9 min.", "r²SCAN single point, 70 runs (spin-polarised): from 11 s (7 atoms, 384 k-points, light settings) to 46 s (7 atoms, 784 k-points) on 16 vCPUs, summing to 27 min.", "r²SCAN relaxation, 13 runs (spin-polarised): from 14 s (7 atoms, 135 k-points, 6 steps) to 3.1 min (14 atoms, 180 k-points, 10 steps) on 16 vCPUs (AMD EPYC), summing to 12 min.", "r²SCAN single point (7 atoms, 64 k-points, spin-polarised): 12 s on 4 vCPUs (AMD EPYC).", "r²SCAN single point (7 atoms, 784 k-points, spin-polarised): 33 s on 16 vCPUs (AMD EPYC).", "r²SCAN relaxation (7 atoms, 288 k-points, spin-polarised, 7 steps): 29 s on 16 vCPUs (AMD EPYC).", "r²SCAN single point with band energies, 5 runs (7 atoms, 432 k-points, spin-polarised): from 19 s (bands at 15 k-points) to 34 s (bands at 242 k-points) on 16 vCPUs (AMD EPYC), summing to 2.0 min.", "Together these used 11 vCPU-hours."]}}